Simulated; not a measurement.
{"formula": "LaSc3Ag2", "space_group": "P4/mmm", "property": "plasma frequency and Fermi velocity", "method": {"name": "r²SCAN", "program": "The DFT code and BoltzTraP2 26.3.1", "known_error": "In our tests on 28 metals, its plasma frequencies missed the measured ones by 13% in the median and were mostly too high, most of all in the magnets Fe and FeSn, at 1.7 and 2.6 times the measured."}, "notes": ["BoltzTraP2 interpolated the bands from 156 irreducible k-points. The sums over the Fermi surface are at 300 K, without spin–orbit coupling. The plasma frequency is Drude's, unscreened. All electrons are taken to have one mean free path λ, which isn't calculated. Correlations that make electrons heavier are left out.", "These are the figures of the magnetic order that is given, and can change much with that order."], "caution": "The crystal's structure or ground state is in some doubt; see the notes after the results.", "values": {"plasma_frequency_eV": 3.36, "rms_fermi_velocity_1e5_m_per_s": 3.64, "resistivity_times_mean_free_path_1e-16_ohm_m2": 16.7, "lowest_plasma_frequency_eV": 1.85, "highest_plasma_frequency_eV": 3.9, "resistivity_times_mean_free_path_along_best_axis_1e-16_ohm_m2": 12.6, "resistivity_times_mean_free_path_along_worst_axis_1e-16_ohm_m2": 48.9}, "structure": {"cell": {"a": 3.447, "c": 11.843}, "sites": [["La", "1a", 0, 0, 0], ["Sc", "1d", 0.5, 0.5, 0.5], ["Sc", "2h", 0.5, 0.5, 0.2149], ["Ag", "2g", 0, 0, 0.3556]], "relaxed_in": "r²SCAN", "starting_structure": "a calculated one from the Alexandria database"}, "ground_state": {"method": "r²SCAN", "program": "dft", "energy_above_hull_meV_per_atom": 47, "magnetic_order": "antiferromagnetic"}, "notes_on_the_results": {"notes": ["The plasma frequency is 3.90 eV in the ab plane and 1.85 along c, with a root mean square of 3.36. On their own k-mesh, these sums have 0.76 states per eV and atom at the Fermi level.", "The resistivity times λ is 12.6 × 10⁻¹⁶ Ω m² in the ab plane and 48.9 along c, with a harmonic mean of 16.7.", "The remaining notes are on the crystal's structure and ground state.", "Only some starts reach its moments, and DFT often gives such a metal moments that the real one lacks, so this one's may not be real."]}, "run_times": {"this_property": ["r²SCAN single point with band energies, 3 runs (6 atoms, 588 k-points, spin-polarised): from 23 s (bands at 70 k-points) to 37 s (bands at 320 k-points) on 16 vCPUs (AMD EPYC), summing to 88 s.", "BoltzTraP2, band interpolation and Boltzmann transport, 2 runs (6 atoms, 12 bands): 7 s (156 irreducible k-points) and 8 s (70 irreducible k-points) on 4 vCPUs (AMD EPYC).", "Together these used 24 vCPU-minutes."]}}